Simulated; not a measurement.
{"formula": "RbGa3(SeO3)2F6", "space_group": "P6_3mc", "property": "dielectric response", "method": {"name": "r²SCAN perturbation theory, at 0 K", "program": "dft", "known_error": "In our tests against measurements, in r²SCAN, electronic permittivities of main-group and closed-shell compounds were typically 4% too high (65 crystals), and static ones under 20 were 4% off (85, mostly measured at room temperature)."}, "notes": ["The indices and the reflectance, at normal incidence, hold well below the gap and above the vibrations, and the polarisability is by Clausius and Mossotti's relation. A single permittivity is a mean over directions, and the single index and the reflectance follow from the mean electronic permittivity. The principal indices are listed lowest first, and the birefringence is their spread.", "Tensors have x along a and y in the plane of a and b, and a Born tensor is that of the atom at its site's listed position, with a row for each direction of the field. An element's sites are numbered in the structure's order.", "The listed frequencies are harmonic, at Γ and transverse, with each degenerate set given once. Stability away from Γ wasn't calculated.", "The static permittivity is for a cell that keeps its shape, so it leaves out any part from a piezoelectric strain.", "The remaining notes are on the crystal's structure and ground state.", "The gap in r²SCAN is typically 20 to 30% too narrow, by our tests."], "values": {"static_permittivity": 8.26, "electronic_permittivity": 2.57, "ionic_permittivity": 5.69, "refractive_index": 1.6, "principal_refractive_indices": [1.562, 1.623, 1.623], "birefringence": 0.061, "reflectance_below_the_gap": 0.054, "electronic_polarisability_Å3_per_formula_unit": 21.5, "static_permittivity_tensor": [[9.07, 0, 0], [0, 9.07, 0], [0, 0, 6.65]], "electronic_permittivity_tensor": [[2.64, 0, 0], [0, 2.64, 0], [0, 0, 2.44]], "born_charges_e": [{"site": "Rb", "mean": 1.29, "tensor": [[1.34, 0, 0], [0, 1.34, 0], [0, 0, 1.2]]}, {"site": "Ga", "mean": 3.19, "tensor": [[3.45, -0.37, 0.81], [-0.37, 3.02, -0.47], [0.11, -0.06, 3.09]]}, {"site": "Se1", "mean": 2.85, "tensor": [[3.27, 0, 0], [0, 3.27, 0], [0, 0, 2.02]]}, {"site": "Se2", "mean": 2.49, "tensor": [[3.07, 0, 0], [0, 3.07, 0], [0, 0, 1.35]]}, {"site": "O1", "mean": -1.53, "tensor": [[-1.88, 0.59, -0.93], [0.59, -1.2, 0.54], [-0.29, 0.17, -1.49]]}, {"site": "O2", "mean": -1.5, "tensor": [[-1.97, 0.66, -0.91], [0.66, -1.21, 0.52], [-0.16, 0.09, -1.32]]}, {"site": "F1", "mean": -1.2, "tensor": [[-1.06, -0.46, -0.16], [-0.46, -1.59, 0.09], [-0.11, 0.06, -0.94]]}, {"site": "F2", "mean": -1.18, "tensor": [[-1.04, -0.5, 0.14], [-0.5, -1.62, -0.08], [0.1, -0.06, -0.87]]}], "infrared_active_frequencies_cm-1": [44, 46, 111, 135, 144, 154, 201, 211, 222, 233, 242, 249, 263, 320, 337, 355, 357, 375, 375, 392, 449, 480, 492, 509, 514, 758, 799, 861, 873], "permittivity_that_each_adds": [0.89, 1.91, 0.06, 0.0, 0.0, 0.0, 1.32, 0.03, 0.16, 0.01, 0.01, 0.0, 0.02, 0.0, 0.01, 0.0, 0.0, 0.19, 0.31, 0.01, 0.08, 0.09, 0.21, 0.08, 0.0, 0.26, 0.0, 0.0, 0.05], "other_optical_frequencies_cm-1": [37, 45, 53, 60, 63, 91, 117, 123, 145, 148, 155, 169, 182, 188, 202, 214, 227, 232, 245, 248, 257, 323, 328, 353, 361, 377, 391, 394, 394, 408, 457, 478, 493, 502, 502, 516, 540, 768, 790, 875, 887], "highest_polar_longitudinal_frequency_cm-1": 901}, "structure": {"cell": {"a": 7.181, "c": 11.737}, "sites": [["Rb", "2b", "1/3", "2/3", 0.0051], ["Ga", "6c", 0.1662, 0.8338, 0.305], ["Se", "2a", 0, 0, 0.0891], ["Se", "2b", "1/3", "2/3", 0.5224], ["O", "6c", 0.1244, 0.8756, 0.1507], ["O", "6c", 0.2092, 0.7908, 0.4615], ["F", "6c", 0.1283, 0.8717, 0.8457], ["F", "6c", 0.46, 0.54, 0.2679]], "relaxed_in": "r²SCAN", "starting_structure": "a measured one from the Crystallography Open Database"}, "ground_state": {"method": "r²SCAN", "program": "dft", "energy_above_hull_meV_per_atom": 0, "magnetic_order": "none"}, "notes_on_the_results": {"notes": ["Of the 5.69 that the ions add to the mean permittivity, 1.91 comes from the vibration at 46 cm⁻¹ (kinetic energy 86% Rb), 1.32 from that at 201 cm⁻¹ (61% Ga, 22% O and 13% F) and 0.89 from that at 44 cm⁻¹ (87% Rb). The polar vibrations' mean frequency, weighted by what each adds and taken over inverse squares, is 64 cm⁻¹.", "The lowest optical vibration's kinetic energy is 35% Rb, 24% Ga, 16% Se, 14% F and 12% O, and the highest one's 91% O."]}, "run_times": {"this_property": ["r²SCAN DFPT Γ-point phonons, permittivity and Born charges with their ground state (36 atoms, 32 k-points, further k-points of its own for the field's response): 2.2 min on 16 vCPUs (Intel Xeon)."]}}